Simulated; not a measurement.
{"step": "Al(CH3)I* → AlI* + CH3*", "face": "Mo(110)", "about": "Part of a network of reactions for the thermal atomic layer deposition of Mo on itself. The slab was cut from the crystal at rev-vdW-DF2's lattice (a = 3.149 Å), and is 6.7 Å thick, with its lowest 50% of atoms held. In rev-vdW-DF2's tests of this slab with Cl, CO and an adatom, a finer k-mesh than the energies' moved an energy of adsorption by up to 0.03 eV (1.5%), a wider cell (where the site was the same) by 0.02 eV (0.8%), and more held layers by 0.02 eV (0.9%), where the percentages are of those energies' mean size. ", "method": "Plane-wave PAW DFT in our DFT code. rev-vdW-DF2 made the structures and vibrations, from starts that learned potentials proposed, and r²SCAN+rVV10, optB88-vdW and RPBE are single points on those structures. optB88-vdW is close kin to rev-vdW-DF2, so their agreement shows little, and RPBE has no dispersion, so it binds large fragments too weakly. A star marks what is adsorbed. Each fragment is alone in its cell on a clean face, where a film that grows is crowded and rough. Energies are electronic, with no zero-point energy unless they say so. The slab is Mo64, with its lowest 32 atoms held, in a cell of 1.12 nm² by 25 Å, with a dipole correction. Its k-mesh is 2×2 shifted for structures and 3×3 for energies, which are extrapolated from a Gaussian smearing of 0.2 eV. Each energy had a search for lower electronic states. rev-vdW-DF2's also tested for a magnet, and the other methods have spin only where it found one. Wavenumbers are with the slab held still, so by the reduced mass the stretch of a bond to one of its atoms is too low, by up to about half where that atom is much the lighter. Reactants and products are each at their lowest found, and apart, from runs that aren't among those timed here. Atoms count as bonded within 1.22 times the sum of their covalent radii plus 0.1 Å, and hollows of different stacking aren't told apart.", "search": "The learned potential PET-MAD began 18 scans and 40 guesses with the bonds half made, and refined the lowest, which it also tried at 24 other places. Another learned potential climbed from 32 copies of the lowest tops. A second search began from a low pose of Al(CH3)I* that DFT had relaxed, and DFT also tried pulling that apart. DFT tried 2 of the lowest paths, and a lower one may exist. Moves between sites and conformers are taken to be faster than the step. One calculator jumped between all these structures, which is the likely cause of any warning on its trajectory's energy.", "known_errors": ["Against 15 barriers of small molecules on Ru, Rh, Ir and NiAl, derived from measurements (three are those of functionals that match molecular beams, one of them RPBE), the mean absolute error was 0.41 eV (46% of the mean size) in rev-vdW-DF2, 0.50 (55%) in r²SCAN+rVV10, 0.35 (39%) in optB88-vdW and 0.16 (18%) in RPBE. On average rev-vdW-DF2 put the 7 from the gas 0.56 eV (77%) too low, the 5 splittings on the surface 0.29 eV (31%) too low and the 3 recombinations 0.28 eV (22%) too high. In rev-vdW-DF2, 29 differences between them of over 0.2 eV (0.87 on average) were 58% off, and 86% had the right sign. So rev-vdW-DF2 missed our pass mark (0.2 eV and 25%, with differences under 50% off and 85% right in sign). RPBE met it. Trends between faces are barely tested. No measured case had a halogen, a precursor or a large ligand, or was on Mo or a silicide.", "In all 26 whole reactions that were checked against tabulated enthalpies (of metal halides, carbonyls and RuO₄), all four methods put the way from the gaseous precursor to the film too far uphill, by a mean 1.6 to 1.9 eV a molecule (47% to 57% of the mean size). Their spread doesn't show this error, and how it's shared among the steps is unknown.", "A random 162 steps were searched again on PET-MAD alone, about three times as hard and from another seed. In rev-vdW-DF2 its top was over 0.1 eV lower (about 14% of a typical barrier) in 24, and that much higher in 11. Only 10 of the lower ones were converged saddles that lead to the products, and those were at most 0.5 eV lower.", "As a test of the program alone, VASP made r²SCAN+rVV10 single points on the same structures for 1099 steps of smaller fragments without spin. Its barriers differed from our DFT code's by a mean 0.004 eV (0.6% of their mean size), and by at most 0.03."], "outcome": "On the lowest proposed path DFT found no saddle, and its start relaxed straight to the products. The top is no stationary point: DFT relaxed it with its reacting coordinates held where PET-MAD's path was highest, and with springs on any other bond within the adsorbate that was about to part.", "top_above_the_reactants_eV": {"rev-vdW-DF2": 1.15, "r²SCAN+rVV10": 1.15, "optB88-vdW": 1.2, "RPBE": 1.15, "range": "0.05 eV, 4% of their mean size (0.05 eV without RPBE)"}, "reaction_energy_eV": {"rev-vdW-DF2": 0.05, "r²SCAN+rVV10": 0.08, "optB88-vdW": 0.15, "RPBE": 0.45, "range": "0.40 eV, 219% of their mean size (0.10 eV without RPBE)", "signs": "agree"}, "rates": {"about": "By transition-state theory, at kT/h over the highest in free energy of the top and the two sides, with no tunnelling, diffusion or count of equivalent paths. Where two fragments meet, a constant is per site, and is to be multiplied by both coverages. The adsorbate's atoms vibrate harmonically on a rigid slab, with imaginary modes and those under 50 cm⁻¹ raised to that, which understates the entropy of what is loosely bound.", "°C": [200, 300, 400], "forward": {"rev-vdW-DF2_zero_point_change_to_the_top_eV": -0.08, "rev-vdW-DF2_prefactor_over_the_top_at_300_°C_per_s": "3.7e+11", "log10_rate_constant_per_s": {"rev-vdW-DF2": [0.2, 2.2, 3.6], "r²SCAN+rVV10": [0.2, 2.2, 3.6], "optB88-vdW": [-0.3, 1.8, 3.2], "RPBE": [0.2, 2.2, 3.6], "range": [0.5, 0.4, 0.4], "range_without_RPBE": [0.5, 0.4, 0.4]}}, "backward": {"rev-vdW-DF2_zero_point_change_to_the_top_eV": -0.04, "rev-vdW-DF2_prefactor_over_the_top_at_300_°C_per_s": "6.5e+12", "log10_rate_constant_per_s": {"rev-vdW-DF2": [1.4, 3.4, 4.8], "r²SCAN+rVV10": [1.8, 3.7, 5.1], "optB88-vdW": [2.0, 3.9, 5.2], "RPBE": [5.7, 7.0, 7.9], "range": [4.3, 3.6, 3.1], "range_without_RPBE": [0.6, 0.5, 0.4]}}}, "in_rev-vdW-DF2": {"apart": {"Al(CH3)I*": "Al to 3 Mo; I to 3 Mo", "AlI*": "Al to 3 Mo; I to 3 Mo", "CH3*": "C to 3 Mo"}, "along_the_path": {"top": {"eV_against_the_top_on_the_structures_mesh": 0.0, "parting_Al1–C2_Å": 2.33, "bonded": "Al to 4 Mo; C to 3 Mo; H to 1 Mo (×2)"}, "after": {"eV_against_the_top_on_the_structures_mesh": -0.78, "parting_Al1–C2_Å": 4.86, "bonded": "Al to 4 Mo; C to 3 Mo"}}, "at_the_top": {"bonds_to_the_slab_Å": {"Al1–Mo(s)": [2.6, 2.65, 2.84, 3.11], "C2–Mo(s)": [2.35, 2.49, 2.58], "H4–Mo(s)": [2.11], "H5–Mo(s)": [2.09]}, "own_bonds_Å": {"Al1–C2": 2.33, "C2–H3": 1.11, "C2–H4": 1.15, "C2–H5": 1.15, "Al1–I6": 2.52}, "bader_charge_e": -0.16, "bader_charges_e": {"Al1": 1.24, "C2": -0.74, "H3": 0.07, "H4": -0.02, "H5": -0.02, "I6": -0.7}, "work_function_eV": {"clean": 4.84, "with_it": 4.98}, "d_band_centre_of_the_bonded_atoms_when_clean_eV": -0.21, "largest_move_of_a_slab_atom_Å": 0.11, "wavenumbers_cm-1": "178i 18 29 91 134 180 205 248 364 412 541 691 1117 1293 1469 2342 2389 2841", "structure_Å": "Al1 0.00 0.00 2.05; C2 -2.28 -0.44 1.88; H3 -2.04 -0.46 2.96; H4 -2.98 0.47 1.83; H5 -2.96 -1.37 1.88; I6 0.36 0.15 4.54; Mo(s) 1.58 -1.26 0.06; Mo(s) 0.70 1.38 -0.04; Mo(s) -1.11 -1.30 0.03; Mo(s) -2.06 1.29 0.11; Mo(s) -3.89 -1.23 0.02"}}, "doubts": ["Some of these results are doubtful; see the notes after them."], "notes_on_the_results": {"doubts": ["Al(CH3)I* has a pose 0.29 eV lower in rev-vdW-DF2 that counts as broken, though its Al–I distance is only 3.50 Å, so its energy depends on where a bond is taken to end."]}, "run_times": ["a search for a fragment's poses with the learned potential PET-MAD (70 atoms): 623 s on 16 vCPUs (Intel Xeon).", "a search for a step's saddles with the learned potential PET-MAD, 2 runs (70 atoms): 870 to 1,118 s each on 16 vCPUs (AMD EPYC, Intel Xeon).", "rev-vdW-DF2 search for a saddle and its ends in our DFT code, with the learned potential PET-MAD choosing the steps, 4 runs (70 atoms): 939 to 1,360 s each on 16 vCPUs (AMD EPYC, Intel Xeon).", "rev-vdW-DF2 relaxation of a slab in our DFT code (64 atoms): 29 s on 16 vCPUs (AMD EPYC).", "rev-vdW-DF2 single point on a slab in our DFT code, with a search for lower electronic states, 3 runs (64 to 70 atoms): 20 to 281 s each on 16 vCPUs (AMD EPYC).", "r²SCAN+rVV10 single point on a slab in our DFT code, with a search for lower electronic states, 2 runs (64 to 70 atoms): 166 to 202 s each on 16 vCPUs (AMD EPYC).", "optB88-vdW single point on a slab in our DFT code, with a search for lower electronic states, 2 runs (64 to 70 atoms): 41 to 64 s each on 16 vCPUs (AMD EPYC).", "RPBE single point on a slab in our DFT code, with a search for lower electronic states, 2 runs (64 to 70 atoms): 45 to 145 s each on 16 vCPUs (AMD EPYC, Intel Xeon).", "searches for saddles and their ends with a learned potential, and not DFT (70 atoms): 15 s on one shared H100.", "rev-vdW-DF2 relaxation of a held top in our DFT code, with the learned potential PET-MAD choosing the steps (70 atoms): 64 s on 16 vCPUs (AMD EPYC).", "rev-vdW-DF2 force constants of an adsorbate by finite differences in our DFT code (70 atoms): 548 s on 16 vCPUs (AMD EPYC)."]}